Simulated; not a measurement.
{"material": "amorphous C₇₇Si₁₇N₆ at 2.705 g/cm³", "family": "covalent amorphous films", "design": {"base": "C", "second": "Si", "second_percent": 17, "third": "N", "third_percent": 6, "fourth": null, "fourth_percent": 0, "packing": 88}, "nominal_atomic_percent": {"C": 77.0, "N": 6.0, "Si": 17.0}, "method": "One cell of this glass, which learned potentials quenched from the melt and DFT then relaxed. One cell's values scatter about the glass's. Springs hindered gas molecules from forming while it was hot, and where there is Si they also hinder any O from bonding to C or H. The density is an input. So fast a quench leaves far more dangling bonds than a real film has, and the composition may really crystallise or unmix. VASP then calculated the cells in r²SCAN+rVV10 at one k-point, without spin. A learned potential proposes how the ions follow a strain or a field, and directions in which it slides are pinned. That can leave one cell's modulus a fifth too high. The moduli are Voigt's averages, an upper bound. Neighbours are counted within 0.4 Å of the sum of their covalent radii but not across four-membered rings, and their means are over the atoms other than hydrogen. The mean bond length averages each kind of bond's median, and leaves out bonds to hydrogen. The formation energy is from the elements' crystals and molecules, with no correction. The electrons' responses are plain r²SCAN's. The spectrum is of independent electrons on a finer mesh, with the empty bands raised by HSE06's shift. The index is at 633 nm, from ε∞ in a finite field, with that spectrum's dispersion.", "check_against_measurements": {"summary": "Against measurements on deposited films, at their measured densities, this method's mean error, and its root-mean-square error in a change, were: Young's modulus 15% high and 31% (9 cases, and 4 with no value); index 31% high and 76% (10 cases, and 7 with no value); dielectric constant κ 4% low and 23% (13 cases, and 1 with no value). Over amorphous materials of all sorts, they were 1% high and 2% for 50 bond lengths, and 1% high and 13% for 53 coordination numbers. The index did no better than predicting no change. No formation energy or thermal conductivity was compared.", "properties": {"Young's modulus": {"bar": "missed, with an error in a change of 31%, against a bar of 22% and 143% for predicting no change", "least_change_taken_as_resolved": "37%"}, "dielectric constant κ": {"bar": "missed, with an error in a change of 23%, against a bar of 15% and 40% for predicting no change", "least_change_taken_as_resolved": "27%"}, "mean bond length": {"bar": "missed, with an error in a change of 2.7% among films, against a bar of 2% and 22% for predicting no change", "least_change_taken_as_resolved": "4%"}, "mean coordination number": {"bar": "missed, with an error in a change of 13% (15% among films), against a bar of 10% and 69% for predicting no change", "least_change_taken_as_resolved": "17%"}}, "failed": {"refractive index": "an error in a change of 76%, against a bar of 3.5% and 18% for predicting no change"}}, "caution": "Some of these results are doubtful; see the notes after them.", "atoms_in_the_cell": {"C": 77, "N": 6, "Si": 17}, "density_g_per_cm3": 2.705, "youngs_modulus_gpa": 319.476, "mean_coordination": 3.44, "mean_bond_length_angstrom": 1.607, "formation_energy_ev_per_atom": 0.389, "pressure_gpa": 5.21, "bulk_modulus_gpa": 212.642, "shear_modulus_gpa": 127.832, "hse06_gap_between_levels_at_gamma_ev": 0.588, "failures": ["It gave no response to a field. The electrons didn't reach self-consistency."], "structure_from_the_learned_potential": {"cubic_cell_side_angstrom": 9.699, "positions_angstrom": {"C": [[7.289, 4.977, 3.328], [8.393, 1.353, 6.667], [8.898, 3.278, 2.964], [0.018, 4.559, 8.162], [7.336, 2.664, 4.885], [3.035, 7.661, 9.483], [1.638, 7.843, 9.312], [5.261, 2.129, 8.556], [6.907, 3.41, 0.083], [2.763, 5.706, 1.128], [0.864, 1.55, 0.644], [2.411, 2.685, 5.421], [3.541, 4.775, 4.477], [2.815, 4.495, 3.324], [1.087, 1.143, 6.758], [8.956, 6.568, 6.877], [4.202, 6.151, 4.758], [1.357, 2.958, 4.61], [5.793, 6.149, 4.732], [7.518, 5.736, 8.928], [7.818, 7.135, 9.49], [4.699, 4.441, 1.727], [3.37, 4.895, 2.052], [7.278, 1.671, 5.936], [0.756, 9.564, 7.369], [6.451, 2.838, 1.604], [8.103, 6.628, 5.561], [1.42, 9.259, 8.731], [2.897, 0.224, 8.918], [8.839, 5.873, 1.745], [5.245, 8.919, 9.156], [3.327, 0.172, 2.388], [0.774, 6.969, 0.303], [3.607, 6.541, 0.374], [0.919, 8.064, 3.003], [9.588, 3.473, 9.098], [6.419, 5.775, 8.0], [2.294, 3.877, 7.745], [6.098, 3.485, 4.731], [8.47, 3.29, 0.32], [3.787, 8.815, 9.154], [4.854, 2.895, 5.017], [0.472, 4.13, 2.727], [1.565, 3.818, 3.498], [0.465, 5.283, 1.919], [1.692, 5.975, 6.85], [0.692, 6.841, 6.589], [0.391, 0.166, 0.033], [5.565, 5.254, 0.91], [8.092, 4.624, 1.23], [5.946, 3.307, 8.618], [0.064, 2.54, 5.056], [6.342, 4.839, 4.286], [3.555, 3.797, 6.988], [8.995, 7.105, 0.764], [7.634, 3.873, 2.4], [2.2, 2.922, 8.734], [8.707, 5.467, 7.931], [0.993, 2.677, 9.372], [4.995, 6.371, 0.394], [0.131, 7.758, 4.126], [2.402, 1.607, 6.4], [1.378, 5.966, 1.147], [9.66, 1.811, 6.238], [6.948, 4.878, 0.388], [8.698, 6.826, 4.217], [6.382, 6.977, 7.166], [5.089, 3.183, 2.037], [8.197, 6.066, 3.132], [1.3, 4.785, 7.531], [6.23, 1.271, 1.66], [8.631, 2.896, 4.355], [3.571, 3.609, 5.464], [5.629, 4.613, 7.91], [6.748, 6.581, 5.792], [4.441, 4.832, 7.296], [4.671, 1.515, 4.566]], "N": [[4.872, 9.426, 6.381], [6.394, 8.132, 2.047], [6.548, 9.11, 4.204], [8.68, 0.319, 2.276], [2.44, 8.886, 5.088], [4.011, 7.261, 3.679]], "Si": [[9.076, 1.916, 1.655], [7.947, 7.9, 7.818], [3.568, 6.372, 6.61], [5.995, 0.513, 5.362], [4.914, 8.097, 7.418], [8.615, 0.312, 8.2], [7.058, 9.638, 2.607], [3.489, 1.874, 8.054], [5.703, 7.676, 3.557], [3.516, 0.403, 5.569], [2.695, 8.48, 3.418], [6.17, 7.713, 0.438], [9.63, 8.742, 1.55], [0.943, 8.434, 5.787], [4.598, 1.474, 2.666], [6.173, 0.804, 9.468], [2.488, 0.76, 0.99]]}}, "structure_relaxed_by_dft": {"cubic_cell_side_angstrom": 9.699, "positions_angstrom": {"C": [[7.285, 4.973, 3.309], [8.374, 1.373, 6.681], [8.9, 3.282, 2.958], [0.034, 4.562, 8.188], [7.331, 2.661, 4.87], [3.029, 7.652, 9.459], [1.633, 7.84, 9.289], [5.286, 2.099, 8.549], [6.91, 3.396, 0.063], [2.759, 5.7, 1.109], [0.889, 1.527, 0.656], [2.407, 2.701, 5.421], [3.514, 4.816, 4.495], [2.809, 4.514, 3.338], [1.074, 1.153, 6.752], [8.952, 6.565, 6.883], [4.205, 6.172, 4.751], [1.348, 2.949, 4.605], [5.791, 6.157, 4.726], [7.51, 5.715, 8.927], [7.809, 7.133, 9.479], [4.689, 4.427, 1.719], [3.367, 4.89, 2.042], [7.26, 1.682, 5.934], [0.736, 9.6, 7.396], [6.469, 2.832, 1.597], [8.094, 6.613, 5.557], [1.443, 9.268, 8.751], [2.888, 0.224, 8.916], [8.833, 5.877, 1.727], [5.241, 8.92, 9.148], [3.331, 0.159, 2.401], [0.764, 6.959, 0.271], [3.606, 6.525, 0.341], [0.895, 8.091, 3.03], [9.606, 3.473, 9.115], [6.444, 5.74, 7.962], [2.317, 3.906, 7.829], [6.081, 3.487, 4.7], [8.471, 3.281, 0.326], [3.772, 8.819, 9.15], [4.835, 2.91, 5.001], [0.472, 4.128, 2.716], [1.568, 3.807, 3.484], [0.461, 5.285, 1.905], [1.69, 5.973, 6.862], [0.689, 6.845, 6.622], [0.422, 0.163, 0.061], [5.549, 5.235, 0.895], [8.095, 4.614, 1.217], [5.956, 3.287, 8.587], [0.06, 2.522, 5.043], [6.342, 4.844, 4.275], [3.57, 3.748, 7.035], [8.992, 7.096, 0.741], [7.631, 3.868, 2.388], [2.236, 2.941, 8.808], [8.699, 5.449, 7.939], [1.011, 2.673, 9.4], [4.992, 6.356, 0.372], [0.127, 7.735, 4.148], [2.375, 1.628, 6.396], [1.378, 5.955, 1.107], [9.64, 1.815, 6.236], [6.941, 4.856, 0.372], [8.688, 6.826, 4.215], [6.371, 6.967, 7.175], [5.108, 3.172, 2.077], [8.177, 6.07, 3.119], [1.316, 4.791, 7.561], [6.27, 1.264, 1.651], [8.622, 2.874, 4.333], [3.574, 3.617, 5.46], [5.65, 4.587, 7.848], [6.735, 6.579, 5.79], [4.432, 4.843, 7.286], [4.662, 1.521, 4.575]], "N": [[4.859, 9.416, 6.385], [6.395, 8.141, 2.039], [6.545, 9.115, 4.203], [8.7, 0.309, 2.284], [2.426, 8.906, 5.111], [4.001, 7.283, 3.697]], "Si": [[9.099, 1.906, 1.659], [7.926, 7.901, 7.808], [3.551, 6.376, 6.615], [5.989, 0.512, 5.376], [4.898, 8.107, 7.449], [8.571, 0.309, 8.218], [7.074, 9.636, 2.614], [3.511, 1.895, 8.047], [5.7, 7.681, 3.543], [3.505, 0.422, 5.581], [2.686, 8.498, 3.426], [6.156, 7.697, 0.435], [9.636, 8.723, 1.551], [0.937, 8.421, 5.788], [4.613, 1.453, 2.657], [6.199, 0.787, 9.464], [2.616, 0.941, 1.011]]}}, "notes_on_the_results": {"known_limit": "A later test found that the cells of amorphous C₇₇Si₁₇N₆ at 2.705 g/cm³ (a packing of 88) have partly unmixed. On average, C is 95% of the atoms in a cell's richer half and 55% in the other, where a random mix would give about 84% and 70%. The means over the cells may therefore depend on their size, and needn't be a uniform film's. "}, "run_times": ["melt and quenches on learned NEPs in LAMMPS, and an anneal on PET-MAD-S 1.6, 6 runs (100 atoms): 4,160 to 6,567 s each on 4 vCPUs (AMD EPYC, Intel Xeon).", "r²SCAN+rVV10 relaxation in VASP, 4 runs (100 atoms): 226 to 624 s each on 16 vCPUs (AMD EPYC, Intel Xeon).", "a step, with no result, 4 runs: 31 to 5,504 s each on 16 vCPUs (AMD EPYC).", "r²SCAN+rVV10 elastic constants in VASP, 4 runs (100 atoms): 557 to 746 s each on 16 vCPUs (AMD EPYC).", "HSE06 levels in VASP, 4 runs (100 atoms): 64 to 517 s each on 16 vCPUs (AMD EPYC, Intel Xeon).", "r²SCAN optical spectrum in VASP, 4 runs (100 atoms): 173 to 425 s each on 16 vCPUs (AMD EPYC, Intel Xeon)."]}